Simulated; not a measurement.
{"formula": "Ag3TaTe2Se2", "space_group": "Cmm2", "property": "Bader charges", "method": {"name": "r²SCAN+rVV10, with Bader's analysis of the density", "program": "our DFT code", "known_error": "In our tests on over 100 crystals, our DFT code's and VASP's mean charges of an element differed by 0.01 e in the median, and by about 0.3 e at most, in perchlorates, where our DFT code's match a calculation with all the electrons."}, "notes": ["A Bader charge is not an oxidation state: in a salt it's usually smaller, and in an alloy it also counts how the atoms share the space.", "Our own script averages the atoms' charges, and gives any maximum of the density on a bond between two like atoms of a non-metal or metalloid to those atoms.", "The values leave out spin–orbit coupling.", "The remaining notes are on the crystal's structure and ground state.", "r²SCAN+rVV10 puts Cu's and Ag's filled d levels too high, so such a compound's gap is typically 0.6 to 1.1 eV too narrow, and can close."], "structure": {"cell": {"a": 8.58, "b": 9.116, "c": 6.233}, "sites": [["Ag", "2a", 0, 0, 0], ["Ag", "4c", 0.25, 0.25, 0.4907], ["Ta", "2a", 0, 0, 0.4968], ["Te", "4d", 0.26, 0, 0.2484], ["Se", "4e", 0, 0.2191, 0.7258]], "relaxed_in": "r²SCAN+rVV10", "starting_structure": "a calculated one, made by putting other elements into a structure from the Materials Project or the Crystallography Open Database and relaxing it with the learned potential PET-OMat"}, "values": {"mean_charges_e": {"Ag": 0.15, "Ta": 1.57, "Te": -0.37, "Se": -0.65}, "mean_basin_volumes_Å3": {"Ag": 23.4, "Ta": 16.4, "Te": 42.3, "Se": 34.3}}, "ground_state": {"method": "r²SCAN+rVV10", "program": "our DFT code", "energy_above_hull_meV_per_atom": 73, "magnetic_order": "none"}, "run_times": {"this_property": ["Our DFT code, r²SCAN+rVV10 single point with Bader charges (8 atoms, 150 k-points): 35 s on 4 vCPUs (AMD EPYC)."]}}